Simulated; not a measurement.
{"formula": "WO(P2O7)", "space_group": "C2/m", "property": "point defect", "of": {"defect": "F on O's site", "site": ["O", "4i", 0.0126, 0, 0.7554]}, "method": {"name": "r²SCAN+rVV10 supercell at one k-point, searched from several starting structures in PBEsol, corrected for its size, and set against HSE06's band edges", "program": "VASP 6.6.1, with our DFT code for the band edges and the permittivity, and pydefect 0.10.1 for the correction"}, "notes": ["Only the nearest neighbours are listed, so longer bonds may be left out. In such a compound of W, HSE06's gap may be too wide as well as too narrow, and the levels' depths err with it. The edges' error also passes into the formation energies of charged states, and of those with a shallow or localised carrier.", "The remaining notes are on the crystal's structure and ground state.", "The gap in r²SCAN+rVV10 is typically 20 to 30% too narrow, by our tests."], "caution": "Some of these results are doubtful; see the notes after them.", "values": {"host_band_gap_eV": 3.59, "stable_charges": [1, 0], "further_charges_may_be_stable": true, "transition_levels": [{"charges": "+1/0", "above_valence_band_eV": 2.51, "below_conduction_band_eV": 1.08, "kind": "electron localised at the defect"}], "formation_energy_with_fermi_level_at_valence_band_top_eV": {"+1": -2.63, "0": -0.12}, "formation_energy_with_fermi_level_in_mid_gap_eV": -0.84, "growth_for_these_energies": {"favours_the_defect": "most", "chemical_potentials_from_elements_at_0_K_eV": {"F": -3.36, "O": -2.86}, "in_equilibrium_with": ["solid P₂O₅ from the Materials Project", "solid POF₃ from Alexandria", "solid WPO₅ from the Materials Project"]}, "unpaired_electrons": {"+1": 0, "0": 1}, "capture_of_a_carrier": {"charge_before": 0, "captures": "hole", "zero_phonon_line_eV": 2.51, "relaxation_energy_eV": 0.77, "mean_phonon_energy_meV": 120, "huang_rhys_factor": 6.4, "classical_barrier_to_nonradiative_capture_eV": 0.99, "emission_peak_if_radiative_eV": 1.74, "emission_width_at_300_K_eV": 0.72}}, "structure": {"cell": {"a": 15.392, "b": 5.148, "c": 6.901, "beta": 102.55}, "sites": [["W", "4i", 0.0996, 0, 0.2943], ["P", "4i", 0.3365, 0, 0.9531], ["P", "4i", 0.3406, 0, 0.3866], ["O", "4i", 0.0126, 0, 0.7554], ["O", "4i", 0.2424, 0, 0.3611], ["O", "4i", 0.24, 0, 0.8814], ["O", "4i", 0.3733, 0, 0.1872], ["O", "8j", 0.112, 0.2648, 0.1089], ["O", "8j", 0.1142, 0.2621, 0.5012]], "relaxed_in": "r²SCAN+rVV10", "starting_structure": "a calculated one from the Materials Project"}, "ground_state": {"method": "r²SCAN+rVV10", "program": "our DFT code", "energy_above_hull_meV_per_atom": 0, "magnetic_order": "none"}, "notes_on_the_results": {"notes": ["Its formation energy is below zero at every Fermi level, so either the crystal takes up this defect in bulk, or a competing phase that would limit it isn't listed.", "Charges from +1 to −1 were calculated, in a supercell of 88 atoms whose images lie 9.5 Å apart. There, at one mean-value k-point, away from Γ, VASP relaxed eleven defect structures with PBEsol, and then, with r²SCAN+rVV10, the best at each charge that the defect held. A relaxation stops, often at its first step in the second functional, once it is predicted to gain under 4 meV more in the first or 8 meV in the second, and that gain is counted. One that runs out of steps may have up to 50 meV left. The size correction (after Kumagai and Oba) uses a static permittivity of 4.6 to 14.0 by axis. Of three sites it is on the one that is lowest at a charge of +1, by 0.97 and 1.94 eV in PBEsol. Its other charges were started only there, and on another site its levels may differ. Of the six sites that O has, only three were calculated.", "Aligned by the mean electrostatic potential, HSE06's valence-band top lies 0.76 eV below r²SCAN+rVV10's, and its conduction-band bottom 0.41 eV above r²SCAN+rVV10's, whose gap is 2.42 eV with the supercell's settings. These values leave out spin–orbit coupling, which hardly changes the ground state's gap. Unless it is said below, a deep level stays put while those edges move, so its depth changes by that edge's shift.", "At the level (+1/0) the electron is localised on a single W (one with 1 F and 5 O neighbours). Its energy is taken from the orbital that it fills, in the distorted cell with that orbital empty, since r²SCAN would spread it out, and moves with the conduction-band bottom from r²SCAN to HSE06. It isn't known whether the defect can turn negative, since no starting structure put a second electron into the first one's distortion.", "At a charge of +1, it has 1 W at 1.83 Å, where O had 1 W at 1.69 Å. At a charge of 0 the defect has the localised electron. 70% of its orbital is on one W. The W's bond to F, of 1.83 Å, hardly changes, and its 5 bonds to O, of 1.87 to 1.95 Å, lengthen by between 0.01 and 0.05 Å.", "At a charge of 0 the defect can capture a hole from the valence-band top, which frees 2.51 eV. The atoms then move, by 1.3 amu^½ Å in mass-weighted distance, and give 0.77 eV to phonons, so the emission peaks at 1.74 eV. Of that relaxation, 0.32 eV is the correction for the cell's size, mostly for the ions' polarisation beyond it. The motion and its forces are only those within the cell. By the forces that set off that motion, the phonons' mean energy is 120 meV, and so the Huang–Rhys factor is 6.4. That makes the band 0.71 eV wide at half its height in the cold, and 0.72 eV at 300 K. The two states' parabolas cross 0.99 eV up, which is the classical barrier to capture without light. Any error in HSE06's gap passes into these energies. Stiff modes rule the phonons' mean energy, so the Huang–Rhys factor is a lower bound. The hole is taken from its band's edge, though by this method it first traps itself in this crystal, by 1.05 eV, which would lower the zero-phonon line by as much. In our tests in GaN, this method's emission peaks were 0.15 to 0.9 eV too low.", "At a charge of −1 the extra electrons spread widely from each of the search's usual starting structures that settled in PBEsol, whose conduction band lies too low. So three distorted starting structures were relaxed again at a k-point where that band lies 0.05 eV higher. None gave a settled structure with those electrons localised in the gap. A DX centre isn't ruled out.", "By this method an electron also traps itself in the perfect crystal, by 0.41 eV, so no more than the rest of its depth binds it to the defect.", "F₂ and O₂ are taken as no richer than at 1000 K and 1 bar, and all else is at 0 K. With the Fermi level less than 2.63 eV above the valence-band top its energy is below zero, so it would form until it had pushed the Fermi level back."], "on_the_method": {"known_error": "Twenty donors' levels were 0.15 eV from measured ones on average, but the seven deeper than 0.1 eV were 0.4 off and the worst 1.4; formation energies were 0.5 eV off for Schottky and Frenkel pairs, nearly all in halides, and a like calculation of neutral oxygen vacancies was 0.8 eV off."}}, "run_times": {"this_property": ["Our DFT code, r²SCAN single point (22 atoms, 48 k-points): 15 s on 4 vCPUs (AMD EPYC).", "Our DFT code, r²SCAN single point (22 atoms, 144 k-points): 9 s on 16 vCPUs (AMD EPYC).", "Our DFT code, r²SCAN single point with band energies, 2 runs (22 atoms, 48 k-points): 7 s (bands at 38 k-points) and 10 s (bands at 78 k-points) on 16 vCPUs (AMD EPYC).", "Our DFT code, HSE06 single point with band energies (22 atoms, 48 k-points, bands at 2 k-points): 2.2 min on 16 vCPUs (AMD EPYC).", "Our DFT code, r²SCAN single point with band energies (22 atoms, 100 k-points, bands at 4 k-points): 8 s on 16 vCPUs (AMD EPYC).", "Our DFT code, r²SCAN DFPT Γ-point phonons, permittivity and Born charges with their ground state (22 atoms, 72 k-points, further k-points of its own for the field's response): 71 s on 16 vCPUs (AMD EPYC).", "pydefect, finite-size charge corrections, 13 runs: 3 to 6 s each on 4 vCPUs (AMD EPYC), summing to 43 s.", "Its runs, timed or not, include those on the perfect crystal, and any on an element, but not those behind its hull of competing phases."]}}